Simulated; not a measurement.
{"formula": "Ga3AsTe2Se", "space_group": "Cm", "property": "electronic permittivity and Born charges", "method": {"name": "HSE06 perturbation theory, with the ions held, on the structure from r²SCAN+rVV10", "program": "dft", "known_error": "In our tests of HSE06 on 19 crystals without moments, the electronic permittivity was typically 2% from the measured one, and at worst 35% too low."}, "notes": ["The indices and the reflectance, at normal incidence, hold well below the gap and above the vibrations, and the polarisability is by Clausius and Mossotti's relation. A single permittivity is a mean over directions, and the single index and the reflectance follow from the mean electronic permittivity. The principal indices are listed lowest first, and the birefringence is their spread.", "Tensors have x along a and y in the plane of a and b, and a Born tensor is that of the atom at its site's listed position, with a row for each direction of the field. An element's sites are numbered in the structure's order.", "The structure's stability wasn't tested in HSE06.", "The values leave out spin–orbit coupling.", "The remaining notes are on the crystal's structure and ground state.", "Without spin–orbit coupling, a narrow gap in r²SCAN+rVV10 of a compound of Sb, Te, Hg or Tl can be too wide as well as too narrow."], "caution": "Some of these results are doubtful; see the notes after them.", "structure": {"cell": {"a": 13.361, "b": 4.065, "c": 7.073, "beta": 99.12}, "sites": [["Ga", "2a", 0, 0, 0], ["Ga", "2a", 0.2358, 0, 0.7912], ["Ga", "2a", 0.4863, 0, 0.527], ["As", "2a", 0.4242, 0, 0.8335], ["Te", "2a", 0.6836, 0, 0.5537], ["Te", "2a", 0.9103, 0, 0.3132], ["Se", "2a", 0.1775, 0, 0.0867]], "relaxed_in": "r²SCAN+rVV10", "starting_structure": "a calculated one, made by putting other elements into a structure from the Materials Project or the Crystallography Open Database and relaxing it with the learned potential PET-OMat"}, "values": {"electronic_permittivity": 8.95, "refractive_index": 2.99, "principal_refractive_indices": [2.937, 3.017, 3.02], "birefringence": 0.083, "reflectance_below_the_gap": 0.249, "electronic_polarisability_Å3_per_formula_unit": 32.9, "electronic_permittivity_tensor": [[8.95, 0, -0.23], [0, 9.1, 0], [-0.23, 0, 8.79]], "born_charges_e": [{"site": "Ga1", "mean": 2.5, "tensor": [[2.23, 0, 0.43], [0, 2.67, 0], [-0.52, 0, 2.6]]}, {"site": "Ga2", "mean": 2.52, "tensor": [[2.83, 0, -0.13], [0, 2.63, 0], [-0.1, 0, 2.11]]}, {"site": "Ga3", "mean": 2.35, "tensor": [[2.22, 0, -0.43], [0, 2.46, 0], [0.37, 0, 2.36]]}, {"site": "As", "mean": -2.06, "tensor": [[-1.88, 0, 0.01], [0, -2.37, 0], [0.13, 0, -1.92]]}, {"site": "Te1", "mean": -1.63, "tensor": [[-1.85, 0, -0.51], [0, -2.24, 0], [-0.53, 0, -0.79]]}, {"site": "Te2", "mean": -1.8, "tensor": [[-0.67, 0, 0.47], [0, -2.24, 0], [0.31, 0, -2.5]]}, {"site": "Se", "mean": -1.89, "tensor": [[-2.89, 0, 0.16], [0, -0.92, 0], [0.35, 0, -1.87]]}]}, "ground_state": {"method": "r²SCAN+rVV10", "program": "dft", "energy_above_hull_meV_per_atom": 17, "magnetic_order": "none"}, "notes_on_the_results": {"notes": ["Those differ slightly, which adds to the error of any difference between the runs, and can by itself fail a check.", "The field's first k-mesh was too coarse, so HSE06's response is from a finer one.", "Where the gap without exact exchange is narrow or closed, as it is here, HSE06's electronic permittivity can be far off."]}, "run_times": {"this_property": ["HSE06 single point (7 atoms, 48 k-points): 24 s on 16 vCPUs (Intel Xeon).", "HSE06 DFPT permittivity and Born charges with their ground state (7 atoms, 48 k-points): 8.6 min on 16 vCPUs (AMD EPYC).", "r²SCAN DFPT permittivity and Born charges with their ground state (7 atoms, 48 k-points): 48 s on 16 vCPUs (AMD EPYC).", "r²SCAN DFPT permittivity and Born charges with their ground state (7 atoms, 128 k-points, 363-point k-mesh for the density and further k-points of its own for the field's response): 33 min on 4 vCPUs (AMD EPYC 7571).", "HSE06 DFPT permittivity and Born charges with their ground state (7 atoms, 225 k-points, further k-points of its own for the field's response): 13 min on 32 vCPUs (Intel Xeon).", "Together these used 12 vCPU-hours."]}}